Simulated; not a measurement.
{"formula": "Cu2HfTe2S", "space_group": "C2/m", "property": "point defect", "of": {"defect": "Cu vacancy", "site": ["Cu", "4i", 0.2872, 0, 0.5806]}, "method": {"name": "HSE06 supercell at one k-point, with the atoms held where r²SCAN left them after a search in PBEsol, and corrected for its size", "program": "VASP 6.6.1, with our DFT code for the band gap and the permittivities, and pydefect 0.10.1 for the correction", "known_error": "This sort of defect wasn't checked systematically, but donors' levels deeper than 0.1 eV were 0.3 eV from measured ones on average, and anion vacancies' 0.5 eV; those tests had no host whose gap r²SCAN closes."}, "notes": ["Charges from +1 to −1 were calculated, in a supercell of 48 atoms whose images lie 10.8 Å apart. There, at one mean-value k-point, away from Γ, VASP relaxed eight defect structures with PBEsol, and then, with r²SCAN, the best at each charge that the defect held. A relaxation stops, often at its first step in the second functional, once it is predicted to gain under 4 meV more in the first or 8 meV in the second, and that gain is counted. One that runs out of steps may have up to 50 meV left. The size correction (after Kumagai and Oba) uses a static permittivity of 10 to 26 by axis, from our DFT code's perturbation theory with r²SCAN. That functional gives this crystal a direct gap of only 0.38 eV, so the permittivity is a rough one, from a coarse k-mesh that avoids the points of high symmetry. Of two sites it is on the one that is lowest at a charge of −1, by 0.55 eV in PBEsol. Its other charges were started only there, and on another site its levels may differ.", "A shallow level's depth isn't the hybrid's own, since the model takes its mass and permittivity from the study in r²SCAN.", "The remaining notes are on the crystal's structure and ground state.", "r²SCAN puts Cu's and Ag's filled d levels too high, so such a compound's gap is typically 0.6 to 1.1 eV too narrow, and can close."], "caution": "Some of these results are doubtful; see the notes after them.", "values": {"host_band_gap_eV": 0.4, "stable_charges": [0, -1], "transition_levels": [{"charges": "0/-1", "above_valence_band_eV": 0.02, "below_conduction_band_eV": 0.38, "kind": "shallow acceptor"}]}, "structure": {"cell": {"a": 20.422, "b": 3.977, "c": 7.238, "beta": 103.85}, "sites": [["Cu", "4i", 0.0536, 0, 0.1445], ["Cu", "4i", 0.2872, 0, 0.5806], ["Hf", "4i", 0.3565, 0, 0.9692], ["Te", "4i", 0.0689, 0, 0.7899], ["Te", "4i", 0.2511, 0, 0.2164], ["S", "4i", 0.403, 0, 0.6972]], "relaxed_in": "r²SCAN", "starting_structure": "a calculated one from the Open Quantum Materials Database"}, "ground_state": {"method": "r²SCAN", "program": "our DFT code", "energy_above_hull_meV_per_atom": 53, "magnetic_order": "none"}, "notes_on_the_results": {"notes": ["VASP then ran HSE06 on two of the defect's structures and on the perfect cell, with the atoms held. Those are the states that were stable in r²SCAN or might become so, and the hybrid hasn't tested any other charge. The valence-band top is the perfect cell's highest level, moved by r²SCAN's step from its k-point to the true top, and the gap of 0.4 eV is HSE06's by our DFT code. Spin–orbit coupling is left out, and may narrow that gap by up to a few tenths of an eV.", "As the Fermi level rises through the gap, the defect's charge goes from 0 to −1. (0/−1) is shallow: no deeper state of its hole was found, and a hydrogen-like model with a calculated band mass of 0.27 free-electron masses binds it by roughly 0.018 eV. No positive state was found to be stable in the gap.", "Counting from the valence-band top, the study from r²SCAN's energies, in the same gap, has (0/−1) shallow, about 0.018 eV from the valence-band top by a hydrogen-like model.", "At a charge of −1, its nearest S (at first 2.31 Å away) moves by under 0.05 Å on average, its 3 nearest Te (at first 2.56 to 2.70 Å away) move about 0.05 Å inwards, and its 2 nearest Cu (at first 2.60 Å away) move about 0.05 Å outwards.", "With so narrow a gap in r²SCAN the bands are far from parabolic, so the band mass is rough, and so is a shallow level's depth."]}, "run_times": {"this_property": ["Our DFT code, r²SCAN single point, 2 runs (12 atoms): 11 s (36 k-points) and 32 s (150 k-points) on 4 vCPUs (Intel Xeon).", "Our DFT code, r²SCAN single point with band energies, 2 runs (12 atoms, 96 k-points): 9 s (bands at 31 k-points) and 17 s (bands at 138 k-points) on 16 vCPUs (Intel Xeon).", "Our DFT code, r²SCAN single point with band energies, 4 runs (12 atoms): from 24 s (96 k-points, bands at 13 k-points) to 30 s (96 k-points, bands at 26 k-points) on 4 vCPUs (Intel Xeon), summing to 1.8 min.", "Our DFT code, HSE06 single point with band energies, 3 runs (12 atoms, 80 k-points): from 5.5 min (bands at 2 k-points) to 8.9 min (bands at 10 k-points) on 16 vCPUs (Intel Xeon), summing to 21 min.", "Our DFT code, HSE06 single point (12 atoms, 80 k-points): 3.6 min on 16 vCPUs (Intel Xeon).", "Our DFT code, r²SCAN DFPT permittivity and Born charges with their ground state (12 atoms, 36 k-points): 6.4 min on 16 vCPUs (Intel Xeon).", "Our DFT code, r²SCAN DFPT Γ-point phonons with their ground state (12 atoms, 36 k-points): 25 min on 16 vCPUs (Intel Xeon).", "pydefect, finite-size charge corrections, 9 runs: 2 to 3 s each on 4 vCPUs (AMD EPYC), summing to 26 s.", "Its runs, timed or not, include those on the perfect crystal, and the semilocal search for the defect's structures."]}}